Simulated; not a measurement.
{"formula": "SrNpO4", "space_group": "C2/m", "property": "band gap", "method": {"name": "HSE06, without phonons or spin–orbit coupling", "program": "dft", "known_error": "We have no test on such magnets, and in our tests on four magnetic dioxides of actinides HSE06 missed the measured gap by 0.3 eV on average."}, "notes": ["The least direct gap is taken within one spin.", "HSE06's band edges were sought on its k-mesh, at points where the ground state's bands lie at or near their edges, and where its own levels pointed to a narrower gap. So a place that symmetry doesn't fix is usually taken from those bands, and is only rough.", "Spin–orbit coupling, which is left out, splits a partly filled f shell, and may change this gap markedly.", "Coordinates of k are in the reciprocal axes of the conventional cell.", "The remaining notes are on the crystal's structure and ground state.", "A partly filled 5f shell has several states in r²SCAN, and a calculation can end in one that is up to 0.1 eV per atom above the lowest, with another gap and another ranking of the magnetic orders. An order of the 5f electrons can distort a crystal far more here than it really does: in our tests it strained a cubic one by 3.5%.", "The ground state's moments on neptunium are the spins alone, without the orbital moments that spin–orbit coupling brings. The real moments on neptunium, and their order, may be quite different, or they may vanish.", "r²SCAN puts the filled 5f levels of neptunium too high and the empty ones too low, so the real gap may be much wider than r²SCAN's, as it was by 1.5 to 2 eV in our tests of three dioxides.", "r²SCAN can choose the wrong magnetic order, or give one to a crystal that really has none."], "caution": "The crystal's structure or ground state is in some doubt; see the notes after the results.", "structure": {"cell": {"a": 6.377, "b": 4.258, "c": 6.509, "beta": 109.95}, "sites": [["Sr", "2a", 0, 0, 0], ["Np", "2d", 0, 0.5, 0.5], ["O", "4i", 0.1539, 0, 0.4215], ["O", "4i", 0.4146, 0, 0.1816]], "relaxed_in": "r²SCAN", "starting_structure": "a calculated one, made by putting other elements into a structure from the Materials Project or the Crystallography Open Database and relaxing it with the learned potential PET-OMat"}, "values": {"band_gap_eV": 2.66, "gap_type": "indirect", "valence_top_at": "near k = (0.52, 0, 0.12)", "conduction_bottom_at": "zone-boundary point k = (0.5, 0.5, 0)", "least_direct_gap_eV": 2.81, "least_direct_gap_at": "near k = (0.71, 0, 0.25)", "band_gap_with_spin_orbit_eV": null}, "ground_state": {"method": "r²SCAN", "program": "dft", "energy_above_hull_meV_per_atom": 66, "band_gap_eV": 0.86, "band_gap_with_spin_orbit_eV": 0.74, "magnetic_order": "ferromagnetic", "kind_of_order_is_decided_in_this_method": false}, "notes_on_the_results": {"notes": ["Both edges belong to the majority spin.", "HSE06 with spin–orbit coupling isn't set up here for magnets. The change that the coupling makes in r²SCAN would leave a gap of 2.54 eV, but what it does to this partly filled shell there needn't hold in HSE06.", "The remaining notes are on the crystal's structure and ground state.", "The crystal's relaxation began in space group R-3m with 6 atoms in the primitive cell, and didn't keep that symmetry.", "The crystal lies 66 meV per atom above another structure of this formula, one built by analogy with a form of BaNpO₄, in space group Pbcm.", "The magnetic order is undecided, since an order that lay near or below parallel spins in rougher runs has no final run on this structure.", "In rougher runs, whose k-points may differ, another magnetic order lies only 3.4 meV per Np above the one that is given, and has a gap in r²SCAN that is about 0.4 eV wider."]}, "run_times": {"this_property": ["HSE06 single point with band energies, 2 runs (6 atoms, 98 k-points, bands at 6 k-points, spin-polarised): 96 s to 4.5 min each on 16 vCPUs (Intel Xeon).", "PBEsol+U single point, 2 runs (6 atoms, 30 k-points, spin-polarised): 8 s each on 4 vCPUs (Intel Xeon).", "PBEsol+U search for the lowest filling of the orbitals (6 atoms, 30 k-points, spin-polarised, light settings): 14 s on 4 vCPUs (Intel Xeon).", "Together these used 1.7 vCPU-hours."]}}